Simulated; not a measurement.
{"formula": "NbSbF10", "space_group": "P-1", "property": "Mössbauer parameters", "of": {"nucleus": "121Sb"}, "method": {"name": "r²SCAN+rVV10", "program": "dft", "known_error": "In our tests its isomer shifts missed 16 measured ones by 0.5 mm/s on average, and its quadrupole couplings missed 83 measured ones of various elements, three of them Sb's, by 10% in the median."}, "notes": ["The parameters are for atoms at rest. Velocities are for the γ ray of 37.13 keV. The coupling is eQVzz, for the ground level's tabulated quadrupole moment Q of −543 mb (Stone, IAEA, INDC(NDS)-0833, 2021).", "The isomer shift is against InSb, from the density at the nucleus by a straight line that is fitted to the measured shifts of 16 sites. In our tests that line put InSb itself at +0.47 mm/s, and not at zero. How well it ranks similar crystals hasn't been tested.", "Spin–orbit coupling is left out, which can move the gradients at and beside Sb. In our tests it moved some heavy elements' by next to nothing, and Bi's in Bi₂Se₃ by over half.", "The remaining notes are on the crystal's structure and ground state.", "The gap of a halide in r²SCAN+rVV10 is typically 25 to 35% too narrow, by our tests."], "structure": {"cell": {"a": 5.526, "b": 7.083, "c": 9.166, "alpha": 87.47, "beta": 74.67, "gamma": 79.65}, "sites": [["Nb", "2i", 0.1697, 0.3588, 0.2123], ["Sb", "2i", 0.4712, 0.2316, 0.6876], ["F", "2i", 0.0309, 0.1828, 0.1393], ["F", "2i", 0.0438, 0.3344, 0.417], ["F", "2i", 0.2099, 0.4644, 0.7411], ["F", "2i", 0.2139, 0.0956, 0.6862], ["F", "2i", 0.2018, 0.5356, 0.0567], ["F", "2i", 0.2581, 0.9749, 0.3565], ["F", "2i", 0.2931, 0.5946, 0.3039], ["F", "2i", 0.435, 0.1971, 0.8955], ["F", "2i", 0.4837, 0.7017, 0.5155], ["F", "2i", 0.499, 0.7568, 0.8206]], "relaxed_in": "r²SCAN+rVV10", "starting_structure": "a calculated one from the Open Quantum Materials Database"}, "values": {"sites": {"Sb": {"isomer_shift_mm_per_s": 9.87, "quadrupole_coupling_mm_per_s": 4.05, "Vzz_1e21_V_per_m2": -9.23, "asymmetry": 0.71, "Vzz_axis": "towards a neighbouring F"}}}, "ground_state": {"method": "r²SCAN+rVV10", "program": "dft", "energy_above_hull_meV_per_atom": 0, "magnetic_order": "none"}, "notes_on_the_results": {"notes": ["By Löwdin's projections, Sb's valence shell holds 0.87 s and 1.45 p electrons, of which the p orbital along the axis of Vzz holds 0.48 electrons, and the two across it 0.48 each on average. These counts move charge from anions to cations, so they compare only between sites with like neighbours, and to about 0.03 electron. In our tests an imbalance of under 0.2 electron followed the gradient poorly. In a few test crystals an s electron was worth about −19 mm/s of shift, and a p electron +1."]}, "run_times": {"this_property": ["r²SCAN+rVV10 single point with electric field gradients (24 atoms, 140 k-points): 18 s on 16 vCPUs (AMD EPYC).", "r²SCAN+rVV10 single point (24 atoms, 140 k-points): 27 s on 16 vCPUs (AMD EPYC).", "Together these used 12 vCPU-minutes."]}}